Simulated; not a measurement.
{"formula": "SrY2O4", "space_group": "Cmcm", "property": "point defect", "of": {"defect": "La on Sr's site"}, "method": {"name": "r²SCAN supercell at one k-point, searched from several starting structures in PBEsol, corrected for its size, and set against HSE06's band edges", "program": "VASP 6.6.1, with our DFT code for the band edges and the permittivity, and pydefect 0.10.1 for the correction"}, "notes": ["Charges from +1 to −1 were calculated, in a supercell of 70 atoms whose images lie 10.1 Å apart. There, at one mean-value k-point, away from Γ, VASP relaxed ten defect structures with PBEsol, and then, with r²SCAN, the best at each charge that the defect held. A relaxation stops, often at its first step in the second functional, once it is predicted to gain under 4 meV more in the first or 8 meV in the second, and that gain is counted. One that runs out of steps may have up to 50 meV left. The size correction (after Kumagai and Oba) uses a static permittivity of 16.2 to 19.2 by axis.", "The remaining notes are on the crystal's structure and ground state.", "The gap in r²SCAN is typically 20 to 30% too narrow, by our tests."], "caution": "Some of these results are doubtful; see the notes after them.", "values": {"host_band_gap_eV": 4.7, "stable_charges": [1, 0], "transition_levels": [{"charges": "+1/0", "above_valence_band_eV": 4.67, "below_conduction_band_eV": 0.03, "kind": "shallow donor"}], "formation_energy_with_fermi_level_at_valence_band_top_eV": {"+1": -4.28, "0": 0.39}, "formation_energy_with_fermi_level_in_mid_gap_eV": -1.93, "growth_for_these_energies": {"favours_the_defect": "most", "chemical_potentials_from_elements_at_0_K_eV": {"La": -0.28, "Sr": 0.0}, "in_equilibrium_with": ["the phases into which the crystal would decompose, in its place", "elemental Sr", "solid SrO from the Materials Project", "solid La₂O₃ from the Materials Project"]}}, "structure": {"cell": {"a": 3.363, "b": 11.15, "c": 11.096}, "sites": [["Sr", "4c", 0, 0.1128, 0.25], ["Y", "8f", 0, 0.3669, 0.0727], ["O", "4a", 0, 0, 0], ["O", "4c", 0, 0.4545, 0.25], ["O", "8f", 0, 0.2645, 0.6087]], "relaxed_in": "r²SCAN", "starting_structure": "a calculated one from the Alexandria database"}, "ground_state": {"method": "r²SCAN", "program": "our DFT code", "energy_above_hull_meV_per_atom": 32, "magnetic_order": "none"}, "notes_on_the_results": {"notes": ["Aligned by the mean electrostatic potential, HSE06's valence-band top lies 0.76 eV below r²SCAN's, and its conduction-band bottom 0.26 eV above r²SCAN's, whose gap is 3.68 eV with the supercell's settings. Unless it is said below, a deep level stays put while those edges move, so its depth changes by that edge's shift.", "The level (+1/0) is shallow: no deeper state of its electron was found by a search that began in PBEsol, and a hydrogen-like model with a calculated band mass of 0.72 free-electron masses binds it by roughly 0.03 eV.", "At a charge of +1, it has 6 O at 2.34 to 2.60 Å, where Sr had 6 O at 2.44 to 2.68 Å.", "These energies put the crystal 22 meV per atom above its competing phases of other formulas, which is within the functional's error, so it is taken as level with them, which narrows the chemical potentials' range or fixes them.", "Where La has a partly filled d or f shell, its levels are less sure, since r²SCAN misplaces such a shell. At a charge of −1 the extra electrons spread widely from each of the search's usual starting structures that settled in PBEsol, whose conduction band lies too low. So four distorted starting structures were relaxed again at a k-point where that band lies 0.72 eV higher. None gave a settled structure with those electrons localised in the gap. A DX centre isn't ruled out.", "O₂ is taken as no richer than at 1000 K and 1 bar, and all else is at 0 K. With the Fermi level less than 4.28 eV above the valence-band top its energy is below zero, so it would form until it had pushed the Fermi level back.", "Only the nearest neighbours are listed, so longer bonds may be left out. HSE06 often makes so wide a gap too narrow, by a few tenths of an eV or, in the widest, by over 2 eV, so levels may lie further from one edge or both than is given, and one just inside the true gap may be missed. The edges' error also passes into the formation energies of charged states, and of those with a shallow or localised carrier.", "The remaining notes are on the crystal's structure and ground state.", "The crystal lies 32 meV per atom above another structure of this formula, a measured one (COD 2002282) in space group Pnma."], "on_the_method": {"known_error": "Twenty donors' levels were 0.15 eV from measured ones on average, but the seven deeper than 0.1 eV were 0.4 off and the worst 1.4; formation energies were 0.5 eV off for Schottky and Frenkel pairs, nearly all in halides, and a like calculation of neutral oxygen vacancies was 0.8 eV off."}}, "run_times": {"this_property": ["Our DFT code, r²SCAN single point (14 atoms, 48 k-points): 9 s on 4 vCPUs (AMD EPYC).", "Our DFT code, HSE06 single point with band energies (14 atoms, 24 k-points, bands at 1 k-point): 30 s on 16 vCPUs (AMD EPYC).", "Our DFT code, r²SCAN single point with band energies (14 atoms, 96 k-points, bands at 4 k-points): 13 s on 4 vCPUs (AMD EPYC).", "Our DFT code, r²SCAN DFPT Γ-point phonons, permittivity and Born charges with their ground state (14 atoms, 48 k-points, further k-points of its own for the field's response): 28 s on 16 vCPUs (AMD EPYC).", "pydefect, finite-size charge corrections, 11 runs: 2 to 3 s each on 4 vCPUs, summing to 27 s.", "Its runs, timed or not, include those on the perfect crystal, and any on an element, but not those behind its hull of competing phases."]}}